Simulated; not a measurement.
{"formula": "BaB4O6F2", "space_group": "Cc", "property": "effective masses", "method": {"name": "r²SCAN without spin–orbit coupling or phonons, as the bare bands' conductivity masses, averaged over each edge's carriers at 300 K", "program": "The DFT code and BoltzTraP2 26.3.1", "known_error": "We have no test on bands as narrow as its holes', whose masses depend strongly on the functional, and whose real carriers often hop as small polarons, while in our tests the electrons' masses of 12 semiconductors were 8% off HSE06's."}, "notes": ["A carrier's mass is the harmonic mean over directions.", "The distance to the next band is the least at one k-point, among the states within 0.1 eV of the edge.", "A density-of-states mass gives the effective density of states at 300 K, and can lie under the conductivity mass where a band isn't parabolic.", "Values are capped at 50 mₑ. A heavier mass is only rough, and the interpolation's noise can make it far too light.", "Coordinates of k are in the reciprocal axes of the conventional cell.", "The remaining notes are on the crystal's structure and ground state.", "The gap in r²SCAN is typically 20 to 30% too narrow, by our tests."], "caution": "The crystal's structure or ground state is in some doubt; see the notes after the results.", "structure": {"cell": {"a": 6.618, "b": 11.515, "c": 10.223, "beta": 98.55}, "sites": [["Ba", "4a", 0, 0.1942, 0], ["B", "4a", 0.0179, 0.4772, 0.5746], ["B", "4a", 0.0717, 0.265, 0.6437], ["B", "4a", 0.1705, 0.0656, 0.5904], ["B", "4a", 0.3251, 0.3953, 0.1388], ["O", "4a", -0.0206, -0.0259, 0.0989], ["O", "4a", 0.116, 0.3734, 0.5812], ["O", "4a", 0.1188, 0.4204, 0.0747], ["O", "4a", 0.2222, 0.179, 0.6064], ["O", "4a", 0.305, 0.0206, 0.0624], ["O", "4a", 0.3669, 0.2756, 0.1137], ["F", "4a", 0.1239, 0.2812, 0.7858], ["F", "4a", 0.3302, 0.4136, 0.2806]], "relaxed_in": "r²SCAN", "starting_structure": "a calculated one from the Open Quantum Materials Database"}, "values": {"electron_mass_mₑ": 0.72, "electron_masses_by_direction_mₑ": {"normal to the ab plane": 0.57, "along b": 0.82, "along a": 0.85}, "electron_density_of_states_mass_mₑ": 0.72, "effective_density_of_conduction_states_at_300_K_per_cm3": 1.5e+19, "conduction_bottom_at": "Γ", "distance_to_the_next_conduction_band_eV": 1.17, "hole_mass_mₑ": 23, "hole_masses_by_direction_mₑ": {"along b": 15, "at 21° from the normal to the bc plane": 21, "at 10° from [10−1]": "over 50"}, "hole_density_of_states_mass_mₑ": 17, "effective_density_of_valence_states_at_300_K_per_cm3": 1.8e+21, "valence_top_at": "zone-boundary point k = (0.5, 0.5, −0.5)", "distance_to_the_next_valence_band_eV": 0.0}, "ground_state": {"method": "r²SCAN", "program": "dft", "energy_above_hull_meV_per_atom": 27, "magnetic_order": "none"}, "notes_on_the_results": {"notes": ["Holes, whose edge lies at the zone-boundary point k = (0.5, 0.5, −0.5): 15.2 mₑ along b, 20.6 at 21° from the normal to the bc plane and 55 at 10° from [10−1], with a harmonic mean of 22.6. Their density-of-states mass, with all bands and valleys, is 17.1 mₑ. At the edge's own wavevector, the next band lies 0.11 eV lower. Among the states within 0.1 eV of the edge, that vertical distance falls to zero.", "The remaining notes are on the crystal's structure and ground state.", "The crystal's relaxation moved far from the starting structure.", "The crystal lies 27 meV per atom above another structure of this formula, one from OQMD in space group P2_1/c."]}, "run_times": {"this_property": ["r²SCAN single point with band energies, 5 runs (26 atoms, 24 k-points): from 20 s (bands at 53 k-points) to 83 s (bands at 320 k-points) on 16 vCPUs (AMD EPYC), summing to 4.1 min.", "BoltzTraP2, band interpolation and Boltzmann transport (26 atoms, 5 bands, 401 irreducible k-points): 5 s on 4 vCPUs (AMD EPYC).", "Together these used 65 vCPU-minutes."]}}